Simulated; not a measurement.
{"formula": "Mn3RuN", "space_group": "Pmmm", "property": "magnetic moments under pressure", "method": {"name": "r²SCAN, from cells of slightly less and more volume with the shape and atoms relaxed, at 0 K", "program": "dft", "known_error": "In our tests of r²SCAN on three strongly magnetic metals, the net moment's fall with pressure was within 12% of the measured one in two of them, but three times too small in YFe₂, and in 29 crystals whose d ln m/d ln V was 1 or more, another meta-GGA found no magnetic order in half, and typically differed by a factor of two in the rest."}, "notes": ["r²SCAN can give V, Cr or Mn moments that are too large, or that the real metal lacks, and may then make it far too soft. In one test, on ten metals in which a third or more of the atoms were of those elements and had at least 1 μB, three bulk moduli were 24 to 43% below the measured ones, and the rest within 18%.", "The remaining notes are on the crystal's structure and ground state.", "r²SCAN can give a metal moments that are too large, or that the real one lacks, and can choose the wrong order.", "r²SCAN's large moments on Mn made several metals' volumes over 5% too large in our tests."], "caution": "The crystal's structure or ground state is in some doubt; see the notes after the results.", "values": {"log_moment_slope_with_log_volume": 1.01, "hydrostatic_bulk_modulus_GPa": 145}, "structure": {"cell": {"a": 2.772, "b": 3.886, "c": 5.501}, "sites": [["Mn", "1a", 0, 0, 0], ["Mn", "2t", 0.5, 0.5, 0.2682], ["Ru", "1c", 0, 0, 0.5], ["N", "1e", 0, 0.5, 0]], "relaxed_in": "r²SCAN", "starting_structure": "a calculated one from the Alexandria database"}, "ground_state": {"method": "r²SCAN", "program": "dft", "energy_above_hull_meV_per_atom": 61, "magnetic_order": "antiferromagnetic"}, "notes_on_the_results": {"notes": ["With 2% less and more volume (steps of 0.02 in ln V), and the shape and atoms relaxed, in the same magnetic order, the pressure changes by +3.02 and −2.76 GPa, which is a bulk modulus of 145 GPa. Each 1% of volume changes a by 0.38%, b by 0.24% and c by 0.38%.", "The integral of the spin density's size, which is 2.27 μB per atom, changes by −2.07% when squeezed and by +1.98% when stretched, so d ln m/d ln V is 1.01.", "The remaining notes are on the crystal's structure and ground state.", "In its magnetic order, a distortion shifts atoms by up to 0.09 Å, which is averaged out in the structure that is given."]}, "run_times": {"this_property": ["r²SCAN relaxation in a fixed cell, 6 runs (10 atoms, 864 k-points, spin-polarised): from 28 s (2 steps) to 80 s (4 steps) on 16 vCPUs, summing to 4.7 min."]}}